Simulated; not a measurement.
{"formula": "CuAlTeO6", "space_group": "P4_2nm", "property": "surface energy and band edges", "of": {"face": "(1 0 0)", "termination": "3 O, with CuAlTe at 0.88 Å beneath it as cut", "pattern": "2 of 2 that end so"}, "method": {"name": "r²SCAN on a slab, with HSE06 for the band edges that are marked so", "program": "dft", "known_error": "Magnets with a gap are untested, and on ten faces of other crystals ionisation energies were on average 0.8 eV too low in r²SCAN and 0.4 eV off in HSE06, and up to 1.7 and 1.1 too low."}, "notes": ["The slab was started in the crystal's magnetic order, and no other was tried at the face.", "The band edges are the crystal's own, and leave out the face's states in the gap.", "The moments are sizes, for each element's outermost atoms, however deep those lie. Each is within a sphere whose radius is about 0.4 of its atom's shortest bond, so a change in that bond at the face changes the value by that alone.", "The cut breaks 5.0 Al–O (1.91 Å), 5.0 Cu–O (1.97 Å) and 5.0 Te–O (1.93 Å) bonds per nm², for the two new faces together.", "The slab's atoms weren't shaken in DFT, so any distortion that orders the orbitals at the face may have been missed. In our tests with a U on six faces whose ions have a choice of orbitals, shaking lowered two surface energies, by 12 and 23%.", "The slab is bare and stoichiometric. A learned potential (PET-OMat) chose its cut and starting positions, from which r²SCAN relaxed it, with its middle held. A reconstruction may have been missed.", "The values leave out spin–orbit coupling.", "The remaining notes are on the crystal's structure and ground state.", "r²SCAN can choose the wrong magnetic order, or give one to a crystal that really has none."], "caution": "The crystal's structure or ground state is in some doubt; see the notes after the results.", "structure": {"cell": {"a": 4.494, "c": 8.86}, "sites": [["Cu", "2a", 0, 0, 0], ["Al", "2a", 0, 0, 0.33], ["Te", "2a", 0, 0, 0.6658], ["O", "4c", 0.1901, 0.1901, 0.4972], ["O", "4c", 0.1957, 0.1957, 0.1713], ["O", "4c", 0.1988, 0.1988, 0.8285]], "relaxed_in": "r²SCAN", "starting_structure": "a calculated one from the Alexandria database", "slab": {"atoms": 108, "thickness_A": 27.0, "surface_cell": {"a": 4.49, "b": 8.86, "gamma": 90.0}}}, "values": {"surface_energy_J_per_m2": 1.36, "ionisation_energy_eV": 8.15, "electron_affinity_eV": 7.22, "ionisation_energy_hse06_eV": 9.05, "electron_affinity_hse06_eV": 6.85, "gap_at_face_eV": 0.51, "filled_surface_states_above_valence_top_eV": 0.26, "empty_surface_states_below_conduction_bottom_eV": 0.17, "tensile_surface_stress_averaged_over_directions_N_per_m": 2.5, "outer_atoms_move_out_from_slab_middle_A": {"O": 0.14}, "moment_within_spheres_of_topmost_atoms_μB": {"Cu": 0.15}, "their_moment_within_spheres_in_the_crystal_μB": {"Cu": 1.05}}, "ground_state": {"method": "r²SCAN", "program": "dft", "energy_above_hull_meV_per_atom": 21, "magnetic_order": "antiferromagnetic"}, "notes_on_the_results": {"notes": ["Another cut of this face gives 1.36 J/m².", "The remaining notes are on the crystal's structure and ground state.", "Without a U, the gap in r²SCAN of a compound with moments on an open d shell can be several times too narrow."]}, "run_times": {"this_property": ["The learned potential PET-OMat, first guess at the structure, which DFT may not use (36 atoms): 10 s on 4 vCPUs (AMD EPYC).", "The learned potential PET-OMat, screening and relaxations of candidate slabs, 5 runs: from 10 s (at most 96 atoms) to 7.0 min (at most 200 atoms, 8 faces) on 16 vCPUs, summing to 14 min.", "r²SCAN relaxation in a fixed cell, 8 runs (spin-polarised, cell with vacuum): from 2.0 min (72 atoms, 15 k-points, 6 steps) to 9.7 min (216 atoms, 6 k-points, 6 steps) on 16 vCPUs (AMD EPYC), summing to 36 min.", "r²SCAN single point, 16 runs (spin-polarised): from 49 s (36 atoms, 132 k-points) to 9.4 min (216 atoms, 12 k-points, cell with vacuum) on 16 vCPUs, summing to 50 min.", "r²SCAN single point with band energies, 6 runs (spin-polarised): from 11 s (36 atoms, 24 k-points, bands at 1 k-point) to 19 min (216 atoms, 12 k-points, bands at 17 k-points, cell with vacuum) on 16 vCPUs, summing to 47 min.", "HSE06 single point with band energies (36 atoms, 24 k-points, bands at 5 k-points, spin-polarised): 90 s on 16 vCPUs (AMD EPYC).", "HSE06 single point, 4 runs (spin-polarised, cell with vacuum): from 7.4 min (108 atoms, 4 k-points) to 18 min (144 atoms, 4 k-points) on 16 vCPUs (AMD EPYC), summing to 44 min.", "Together these used 51 vCPU-hours.", "These runs were for 4 cuts of its faces together."]}}